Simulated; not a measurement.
{"formula": "MgNb2O6", "space_group": "Pbcn", "property": "a calculation that gave no result", "of": {"calculation": "a search for hops in a learned potential", "settings": {"ion": "O", "by": "interstitial"}}, "method": {"name": "a search for hops in a learned potential, for the crystal as relaxed in r²SCAN", "program": "UPET 0.3.1, and the DFT code"}, "notes": ["The remaining notes are on the crystal's structure and ground state.", "In a wide-gap oxide of Ti, V, Nb, Ta, Mo or W, the gap in r²SCAN is typically 0 to 15% below the measured edge of absorption, by our tests."], "structure": {"cell": {"a": 14.218, "b": 5.716, "c": 5.028}, "sites": [["Mg", "4c", 0, 0.1655, 0.25], ["Nb", "8d", 0.1597, 0.3161, 0.748], ["O", "8d", 0.0793, 0.1154, 0.5904], ["O", "8d", 0.0958, 0.3948, 0.0714], ["O", "8d", 0.2444, 0.375, 0.4202]], "relaxed_in": "r²SCAN", "starting_structure": "a measured one from the Crystallography Open Database"}, "ground_state": {"method": "r²SCAN", "program": "dft", "energy_above_hull_meV_per_atom": 0, "magnetic_order": "none"}, "notes_on_the_results": {"notes": ["No barrier is given for interstitial O, since the search in the learned potential failed to reach the saddle of a hop that may decide the barrier, and a second search, in PET-OMat, gave no sound path either. So DFT had no sound path to calculate. The search ran in the learned potential PET-MAD, in a supercell of 72 atoms that repeats every 7.6 Å, with the crystal's lattice held. The interstitial and its saddles were then relaxed again in a cell of 288 atoms (15.2 Å), whose energies are given. The potential has no notion of charge. The interstitial can rest in several forms. Form A is at (0.11, 0.02, 0.64), with 1 Nb at 2.05 Å, 1 Mg at 2.08 Å and 1 O at 1.44 Å. Form B, which is 0.33 eV higher, is at (0.22, 0.11, 0.04), with 2 Nb at 2.14 Å and 1 O at 1.46 Å. Form C, which is 0.33 eV higher, is at (0.55, 0.08, 0.01), with 1 Nb at 2.08 Å, 1 Mg at 2.13 Å and 1 O at 1.47 Å. Form D, which is 0.40 eV higher, is at (0.11, 0.25, 0.11), with 1 Mg at 1.97 Å, 1 Nb at 2.00 Å and 1 O at 1.44 Å. Form E, which is 0.46 eV higher, is a pair of O atoms 1.44 Å apart that share one O3 site. Form F, which is 0.48 eV higher, is at (0.22, 0.02, 0.87), with 2 Nb at 2.12 to 2.21 Å and 1 O at 1.45 Å. Form G, which is 0.53 eV higher, is at (0.22, 0.21, 0.39), with 2 Nb at 1.99 to 2.11 Å and 1 O at 1.46 Å. Energies are counted from the interstitial's lowest form. The interstitial's lowest hops are one from form C to form D, in which 2 atoms move together, by 0.84 and 0.79 Å, with its saddle at 0.44 eV; one from form B to form E, of 0.77 Å, at 0.48 eV; one from form F to form G, in which 2 atoms move together, by 0.97 and 0.81 Å, at 0.54 eV; one from form E to form G, in which 2 atoms move together, by 1.32 and 0.77 Å, at 0.58 eV; one from form E to form F, of 0.79 Å, at 0.58 eV. Of 80 candidate hops, 11 were followed to a saddle. As the potential relaxes them, without DFT, the hops that it followed to a saddle cross the crystal along c at 1.23 eV, which is at best an upper limit. That figure doesn't count as a value. Halfway along, and roughly relaxed by the potential in the smaller cell, one hop whose saddle wasn't reached lies at 0.57 eV. The search broke down there, so that is no result. Its band had its highest image at 16.75 eV when given up, which is no result either. The search was then repeated with PET-OMat as the potential. As the potential relaxes them, without DFT, the hops that it followed to a saddle cross the crystal along c at 0.68 eV, which is at best an upper limit. That figure doesn't count as a value. Halfway along, and roughly relaxed by the potential in the smaller cell, one hop whose saddle wasn't reached lies at 0.23 eV (though its saddle is probably over 0.26). The search broke down there, so that is no result. Its band had its highest image at 2.81 eV when given up, which is no result either. Every barrier, place, length and energy here, but the perfect crystal's, comes from structures that the learned potential relaxed and DFT didn't. Fixed settings of the search for hops, unless a run says otherwise: BFGS relaxes the defect's forms to 0.015 eV/Å or for 150 steps, whichever comes first. Each hop is first relaxed halfway along, in up to 5 of the roomiest ways past the atoms in between. Only hops that may bear on a barrier, and a few more, get a band, by one of those ways. Another way gets one only if its middle lies below that band's top, so a lower way can be missed. A band starts with 5 to 9 images between its ends, and has springs of 1 eV/Å² and the improved tangent. FIRE moves it to 0.3 eV/Å or for 25 steps, and then, with its top image climbing and looser limits for the others, to 0.04 eV/Å or for 80 steps. A band that passes a resting place is split there. A top image that hasn't settled is then moved on its own, by BFGS. A hop is given up if its ends relax to other places, if over 0.12 eV/Å is left on its top image, or if an atom jumps over 2.2 Å between images. In a larger cell BFGS relaxes each form and saddle to 0.01 eV/Å or for 110 steps, with a saddle kept from moving along its band. Any band still running 120 minutes into the search is stopped, and so is any relaxation at 180 minutes. Within one search, any second potential only recalculates the energies, with no atom moved, and its figures aren't given here."]}, "run_times": {"this_calculation": ["The learned potential PET-MAD, relaxations and nudged elastic bands for an interstitial's hops, then single points of the smaller cell in PET-OMat (73 atoms, at least 11 paths, minima and saddles relaxed again with 289 atoms): 2.1 h on 16 vCPUs (AMD EPYC).", "The learned potential PET-OMat, relaxations and nudged elastic bands for an interstitial's hops, then single points of the smaller cell in PET-MAD (73 atoms, at least 28 paths, minima and saddles relaxed again with 289 atoms): 2.1 h on 16 vCPUs (AMD EPYC).", "Together these used 66 vCPU-hours."]}}